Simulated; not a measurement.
{"formula": "AgAl5S8", "space_group": "F-43m", "property": "band gap", "method": {"name": "HSE06, without phonons or spin–orbit coupling, but for the values that name the coupling", "program": "dft", "known_error": "In our tests on 80 compounds of Cu or Ag, HSE06 missed the measured gap by 0.35 eV on average, and was usually too narrow."}, "notes": ["HSE06's band edges were sought on its k-mesh, at points where the ground state's bands lie at or near their edges, and where its own levels pointed to a narrower gap. So a place that symmetry doesn't fix is usually taken from those bands, and is only rough.", "Coordinates of k are in the reciprocal axes of the conventional cell."], "values": {"band_gap_eV": 2.39, "gap_type": "indirect, but nearly direct", "valence_top_at": "near k = (0.33, 0.33, 0)", "conduction_bottom_at": "Γ", "least_direct_gap_eV": 2.41, "least_direct_gap_at": "Γ", "band_gap_with_spin_orbit_eV": 2.38}, "structure": {"cell": {"a": 10.12}, "sites": [["Ag", "4a", 0, 0, 0], ["Al", "4c", 0.25, 0.25, 0.25], ["Al", "16e", 0.6318, 0.6318, 0.6318], ["S", "16e", 0.3832, 0.3832, 0.3832], ["S", "16e", 0.8632, 0.8632, 0.8632]], "relaxed_in": "r²SCAN", "starting_structure": "a calculated one from the Materials Project"}, "ground_state": {"method": "r²SCAN", "program": "dft", "energy_above_hull_meV_per_atom": 27, "band_gap_eV": 1.93, "magnetic_order": "none"}, "notes_on_the_results": {"notes": ["At their nearest, the two edges' k-points lie 0.29 Å⁻¹ apart.", "The gap with spin–orbit coupling is HSE06's, less the 0.01 eV that the coupling takes from the gap in r²SCAN on this structure."]}, "run_times": {"this_property": ["HSE06 single point with band energies (14 atoms, 4×4×4 k-mesh, bands at 1 k-point): 27 s on 16 vCPUs (AMD EPYC).", "r²SCAN+SOC single point with band energies (14 atoms, 4×4×4 k-mesh, with a search for the band edges over many further k-points): 19 s on 16 vCPUs (AMD EPYC).", "Together these used 12 vCPU-minutes.", "Of these, the runs added for a study of the band edges with spin–orbit coupling (methods run: r²SCAN+SOC) used 5.1 vCPU-minutes.", "A calculation may also rest on runs that weren't added for it."]}}